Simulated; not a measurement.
{"formula": "ZrCl2", "space_group": "R3m", "property": "relaxed structure and ground state", "method": {"name": "r²SCAN", "program": "VASP 6.6.1", "in_general": "The crystal is relaxed with density functional theory in VASP, a plane-wave PAW code, using r²SCAN, a meta-GGA functional, with spin. DFT starts from a learned potential's guess (PET-MAD or PET-OMat) where that lies near the starting structure, and from the starting structure too where the guess goes far. A few collinear magnetic orders are tried wherever a moment survives, and the relaxation keeps the starting symmetry unless such an order lowers it. All this is at 0 K, for perfectly ordered crystals, without zero-point energy, spin–orbit coupling, a Hubbard U or long-range dispersion forces. VASP gives the energies, forces and stresses, and our own optimiser moves the atoms and the cell, with the stress corrected for the finite cutoff."}, "values": {"volume_Å3_per_atom": 22.52, "density_g_per_cm3": 3.99, "formation_energy_eV_per_atom": -1.957, "cohesive_energy_eV_per_atom": 4.7, "band_gap_eV": 1.04, "least_direct_gap_eV": 1.6, "magnetic_order": "none"}, "structure": {"cell": {"a": 3.404, "c": 20.192}, "sites": [["Zr", "3a", 0, 0, 0], ["Cl", "3a", 0, 0, 0.2486], ["Cl", "3a", 0, 0, 0.4181]], "relaxed_in": "r²SCAN", "starting_structure": "a measured one from the Crystallography Open Database", "before_relaxation": {"space_group": "R3m", "cell": {"a": 3.382, "c": 19.38}, "sites": [["Zr", "3a", 0, 0, 0], ["Cl", "3a", 0, 0, 0.246], ["Cl", "3a", 0, 0, 0.421]]}}, "measured": ["Measured at an unlisted temperature: a = 3.382 Å and c = 19.380 Å (Vestnik Moskovskogo Universiteta, Khimiya 14, 67, 1973; COD 1530902). The relaxed volume is 5.5% larger. In the measured cell, the relaxed fractional coordinates put every atom within 0.06 Å of its measured place."], "notes_on_the_results": {"notes": ["Relaxed ZrCl₂: space group R3m, 3 atoms in the primitive cell, 22.52 Å³ per atom, 3.99 g/cm³", "Neighbours: Zr has 6 Cl at 2.61 Å and 6 Zr at 3.40 Å [ZrCl₆ trigonal prism]. Cl1 has 3 Zr at 2.61 Å. Cl2 has 3 Zr at 2.61 Å.", "The strongest bonds, judged by their lengths, form layers, and the shortest contact between those is Cl–Cl at 3.85 Å.", "Formation energy: −1.957 eV per atom, from ω-Zr (space group P6/mmm, lower in r²SCAN than its usual form) and Cl₂ molecules.", "Cohesive energy: 4.70 eV per atom, from free atoms. The elements' own are Zr 5.68, Cl 1.28. These all leave out spin–orbit coupling, which usually lowers a free atom's energy more than a bound one's, and so would probably lower the crystal's cohesive energy by up to about 0.06 eV per atom.", "Magnetism: no moments. No lower state came from starting with parallel or opposed spins.", "Band gap (r²SCAN): 1.04 eV, indirect, from a point near k = (0.34, 0.34, 0) to a point near k = (0.12, 0.12, 0). The least direct gap is 1.60 eV, at the zone-boundary point k = (0, 0, 1.5). Here k is in the reciprocal axes of the conventional cell."]}, "run_times": {"this_calculation": ["VASP, r²SCAN single point, 3 runs (light settings): from 15 s (3 atoms, 64 k-points) to 66 s (6 atoms, 32 k-points, spin-polarised) on 4 vCPUs, summing to 1.8 min.", "The learned potential PET-OMat, finite-difference Hessian to precondition DFT's relaxation, 2 runs (3 atoms): 11 s each on 4 vCPUs (AMD EPYC).", "VASP, r²SCAN relaxation, 2 runs (3 atoms, 3 steps): 59 s (81 k-points) and 70 s (338 k-points) on 4 vCPUs.", "VASP, r²SCAN single point with band energies (3 atoms, 196 k-points, bands at 116 k-points): 56 s on 4 vCPUs (AMD EPYC).", "Together these used 21 vCPU-minutes."]}}